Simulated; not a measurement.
{"formula": "AgZn2GaO4", "space_group": "I-42m", "property": "spin–orbit splittings at the band edges", "method": {"name": "r²SCAN with spin–orbit coupling", "program": "dft", "known_error": "In our tests on 11 semiconductors with no atom heavier than tellurium, r²SCAN's split-off energies were typically 5% under the measured ones (in Carrier and Wei, arXiv:cond-mat/0403409), while its gaps are usually too narrow, and its spin splittings have had only one test against measurement (Sakano et al., arXiv:1205.3005)."}, "notes": ["The bands, and so the gap, were made self-consistent with spin–orbit coupling, with no atom moved.", "Coordinates of k are in the reciprocal axes of the conventional cell.", "The remaining notes are on the crystal's structure and ground state.", "r²SCAN puts Cu's and Ag's filled d levels too high, so such a compound's gap is typically 0.8 to 1.5 eV too narrow, and can close."], "structure": {"cell": {"a": 4.84, "c": 8.59}, "sites": [["Ag", "2a", 0, 0, 0], ["Zn", "4d", 0, 0.5, 0.25], ["Ga", "2b", 0, 0, 0.5], ["O", "8i", 0.209, 0.209, 0.3637]], "relaxed_in": "r²SCAN", "starting_structure": "a calculated one from the Alexandria database"}, "values": {"r²SCAN_gap_without_the_coupling_eV": 0.48, "r²SCAN_gap_with_the_coupling_eV": 0.43, "valence_top_at": "near k = (0.32, 0, 0.99)", "conduction_bottom_at": "Γ", "valence_spin_splitting_meV": 45, "conduction_spin_splitting_meV": 0, "conduction_spin_splitting_coefficient_α_eV_Å": "under 0.05"}, "ground_state": {"method": "r²SCAN", "program": "dft", "energy_above_hull_meV_per_atom": 79, "magnetic_order": "none"}, "notes_on_the_results": {"notes": ["Without the coupling, neither edge is a threefold level that lies clear of the other bands, so no split-off energy is given.", "Spins at the valence edge: the band's two branches lie 45 meV apart. The edge is a valley away from the k-points at which time reversal makes them meet, so it has no Rashba coefficient. Of such points the band comes nearest to the edge at the zone-boundary point k = (0.5, 0, 0.5), 84 meV lower, near which its branches part by 2αk, with α of 0.09 eV Å across [1 0 3] and next to nothing along it.", "Spins at the conduction edge: the band's two branches lie within 1 meV of each other. Near Γ they have no splitting that is linear in k, or one with a coefficient under 0.05 eV Å."]}, "run_times": {"this_property": ["r²SCAN+SOC single point with band energies (8 atoms, 144 k-points, with a search for the band edges): 22 s on 16 vCPUs (AMD EPYC)."]}}